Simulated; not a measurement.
{"formula": "RbEuHgSe3", "space_group": "Cmcm", "property": "altermagnetism and spin splitting", "method": {"name": "r²SCAN+rVV10", "program": "dft", "known_error": "Its classing of a given order agreed with a second analysis for all 137 antiferromagnets in our tests, so it is as sure as the calculated order and structure."}, "notes": ["These values belong to the calculated collinear order, which may well not be the real one, and another order would have others.", "The values leave out spin–orbit coupling.", "The remaining notes are on the crystal's structure and ground state.", "r²SCAN puts Eu's filled 4f levels too high, which narrows the gap of a compound of divalent Eu or closes it, and its volume can be 5% too small."], "caution": "The crystal's structure or ground state is in some doubt; see the notes after the results.", "values": {"is_altermagnet": false, "largest_spin_moment_within_a_sphere_μB": 6.45, "best_other_order_less_best_altermagnet_meV_per_magnetic_atom": -9.5}, "structure": {"cell": {"a": 4.317, "b": 14.942, "c": 11.216}, "sites": [["Rb", "4c", 0, 0.2551, 0.25], ["Eu", "4a", 0, 0, 0], ["Hg", "4c", 0, 0.5459, 0.25], ["Se", "4c", 0, 0.9326, 0.25], ["Se", "8f", 0, 0.3689, 0.5477]], "relaxed_in": "r²SCAN+rVV10", "starting_structure": "a calculated one from the Alexandria database"}, "ground_state": {"method": "r²SCAN+rVV10", "program": "dft", "energy_above_hull_meV_per_atom": 29, "magnetic_order": "antiferromagnetic", "kind_of_order_is_decided_in_this_method": false}, "notes_on_the_results": {"notes": ["In the calculated order, spins are parallel out to 7.08 Å, and opposed in all of the Eu–Eu pairs at 7.78 Å and in none at 8.63 Å. The real crystal's pattern can be another.", "It isn't an altermagnet, since a translation takes one spin's atoms to the other's, which makes the two spins' bands the same at every k-point. Of the orders that were searched, the best altermagnet lies 9.5 meV per Eu higher. That compares the best order of each sort on the structure and k-points of the search's rougher runs, and so leaves out what each gains by relaxing.", "The remaining notes are on the crystal's structure and ground state.", "The magnetic order is undecided, since the lowest states are too close to rank with confidence.", "r²SCAN+rVV10 can choose the wrong magnetic order in a metal."]}}